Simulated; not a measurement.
{"material": "amorphous SiO₂/largely crystalline HfO₂ with an oxide layer of 50% Ta and 50% W, at 3.6×10¹⁴ cations/cm²", "family": "thinner and thicker dipole layers between amorphous silica and largely crystalline hafnia", "design": {"dopant": "W", "codopant": "Ta", "share": 50, "cations": 4}, "added_cations_1e14_per_cm2": {"Ta": 1.81, "W": 1.81}, "method": "Learned potentials made this structure. NEP89 quenched the two films, and PET-MAD relaxed them, and then, with every mass set to 25 u, melted the middle of the stack at 5000 K, held it at 3200 K for 4.5 ps, cooled it to 1400 K in 9 ps and then to 100 K, and relaxed it. r²SCAN at 500 eV (PAW, Γ point, dipole correction) then relaxed it for up to 12 steps, towards 0.12 eV/Å. Atoms tagged 0 stayed where the potentials put them, and those tagged 2 moved as one body. The undoped stacks' and crystalline oxides' values were calculated beforehand in the DFT code, with the same PAW files. A threshold shift is the vacuum step of a blank, which is the same stack with a layer of HfO₂, less this stack's. The blank's layer has as many cations as this one. What HSE06 adds to the blank is taken from a blank with eight. No cell was tested for whether bonds still join the silica to the hafnia.", "check_against_measurements": "At this dose the method failed its check. With La, Al and Y, mean shifts from the blank were 0.165 V off, where predicting no shift gives 0.166, though the three came out in the measured order. From the stack with no layer, which wasn't the check's zero, they were 0.05 V off. The measured values were interpolated or scaled from other doses, and the other elements and quantities are unchecked at this one. Measured with Ta alone, in other stacks: about +0.1 V from a cap of unknown dose (Sato et al., VLSI Symposium 2008). No measured shift was compared for W.", "limits": "There is no silicon channel, gate metal or fixed charge, and the layer was put at the interface by hand. The potentials have no explicit long-range electrostatics. PET-MAD's energies favour large dipoles more than r²SCAN's do, so it probably exaggerates differences between layers. The slab's free faces can set its gap. The melt's height is fixed by an assumed volume for each oxide, which the added thickness mostly repeats.", "note": "This is one small glass. Its step scatters from glass to glass by 0.6 to 1.2 V, depending on the layer, so only the mean of many is a prediction. A state's shares are as the DFT code divides it among the atoms, and another division would give other shares.", "zero_of_the_shifts": "The blank only adds HfO₂ to HfO₂, which should shift nothing, yet its vacuum step lies 0.21 ± 0.05 V from that of the stack with no layer, for an unknown cause. So the zero of these shifts is unsure by about that much, and those from the blank were mostly more negative than the measured ones. This layer's mean shift is negative from the blank and positive from the stack with no layer, so the calculation doesn't show which way it moves a threshold.", "threshold_shift_of_all_cells_V": {"mean": -0.165, "standard_error": 0.078, "cells": 126, "mean_from_the_stack_with_no_layer": 0.047}, "r2SCAN": {"vacuum_step_hafnia_less_silica_eV": -1.309, "slab_gap_eV": 2.717, "highest_filled_state_shares": {"O": 0.95, "Si": 0.0, "Hf": 0.04, "Ta": 0.0, "W": 0.0}, "lowest_empty_state_shares": {"O": 0.37, "Si": 0.02, "Hf": 0.06, "Ta": 0.01, "W": 0.55}, "threshold_shift_V": -0.566, "largest_force_left_eV_per_angstrom": 8.116, "dopants": {"Ta": {"effective_coordination_number": 3.81, "oxygen_bond_angstrom": 1.854, "share_of_its_oxygens_on_Si": 0.29, "share_of_its_oxygens_on_Hf": 0.71}, "W": {"effective_coordination_number": 4.06, "oxygen_bond_angstrom": 1.768, "share_of_its_oxygens_on_Si": 0.22, "share_of_its_oxygens_on_Hf": 0.56}}, "Si_O_Si_bridges": 41, "oxygens_on_one_Si": 15, "O_O_bonds": 0}, "structure_from_the_learned_potentials": {"cell_angstrom": [10.5, 10.5, 28.0], "elements": "O Si Si Si O O O Si O O O Si Si O Si O Si Si Si O Si O O Si O O O Si Si O O O O O Si O O Si O O Si O O O O Si O O Si O O O O Si O Si O O O Si Si O O Si O O O O O O O O Hf O O Hf O O O O Hf O O Hf Hf O Hf O O O Hf O Hf O O O O O Hf O Hf O O O Hf O O Hf O O Hf Hf O O Hf O O O O Hf Hf O O O O Hf O Hf O O Hf O O O Hf O O O Hf O Hf O O Hf O O Ta O O W O W Ta O O O O O O", "tags": "111000111110010001101110010110011100010110000011001010110000011100100001212122111212211222111112212121112212111121222211221111222212112222221121111111111111111", "positions_angstrom": [[5.711, 2.811, 11.596], [4.498, 2.344, 10.69], [6.353, 7.481, 9.001], [1.159, 3.825, 5.789], [6.919, 7.622, 5.805], [6.469, 1.469, 6.026], [10.345, 4.215, 9.776], [9.134, 3.735, 10.75], [8.189, 7.66, 12.497], [9.758, 1.046, 9.602], [4.651, 8.674, 15.778], [8.874, 3.632, 6.115], [10.361, 4.846, 8.29], [6.101, 3.523, 15.131], [3.841, 4.795, 5.593], [1.033, 4.197, 7.376], [7.846, 0.888, 6.704], [8.198, 1.402, 9.659], [4.374, 9.792, 9.924], [4.77, 3.497, 5.194], [7.555, 6.33, 11.711], [1.246, 10.46, 10.567], [2.565, 7.293, 16.472], [8.081, 8.376, 6.689], [1.217, 0.791, 8.026], [8.576, 5.063, 11.516], [1.856, 8.238, 7.207], [3.726, 7.37, 15.313], [0.406, 0.041, 9.174], [8.982, 2.022, 6.408], [10.392, 9.069, 8.659], [6.41, 5.779, 12.695], [5.509, 8.673, 9.685], [6.935, 6.716, 17.355], [2.26, 1.358, 6.923], [3.602, 4.779, 7.192], [3.718, 9.927, 8.416], [0.775, 0.004, 12.118], [2.317, 4.683, 5.001], [8.048, 3.026, 9.728], [8.475, 1.32, 12.405], [7.567, 8.204, 8.248], [1.594, 2.268, 5.774], [10.159, 4.002, 5.163], [4.715, 6.122, 5.271], [6.066, 3.047, 6.077], [1.286, 1.248, 13.047], [7.607, 0.854, 11.076], [0.318, 7.854, 7.682], [0.245, 6.421, 8.456], [3.354, 7.734, 13.742], [8.157, 9.908, 6.148], [4.8, 0.852, 10.141], [4.162, 3.597, 8.135], [4.062, 3.854, 13.528], [5.729, 5.895, 18.201], [7.372, 3.883, 5.553], [3.384, 2.216, 7.736], [7.768, 0.681, 8.289], [3.17, 9.232, 7.04], [5.41, 7.195, 6.281], [4.183, 3.627, 9.721], [6.953, 6.618, 10.229], [3.117, 9.085, 12.858], [5.585, 6.609, 7.796], [2.811, 0.039, 6.147], [3.688, 9.234, 11.321], [9.612, 7.793, 6.562], [8.996, 4.578, 7.437], [4.389, 8.449, 6.349], [5.712, 3.369, 7.649], [9.978, 9.851, 17.362], [4.214, 10.47, 22.57], [0.276, 5.548, 15.122], [5.686, 10.472, 21.186], [2.972, 0.204, 18.888], [2.921, 8.728, 22.943], [8.206, 6.97, 20.991], [1.49, 9.196, 12.744], [4.41, 1.725, 19.405], [3.911, 0.356, 15.643], [8.209, 3.471, 20.992], [6.98, 8.644, 19.207], [4.214, 3.471, 22.573], [6.798, 5.224, 21.477], [4.634, 10.185, 17.763], [7.527, 1.886, 15.342], [5.681, 6.972, 21.183], [0.115, 1.72, 22.994], [0.114, 8.722, 22.996], [5.854, 1.45, 17.945], [5.822, 0.92, 15.675], [8.658, 3.194, 18.836], [9.657, 1.544, 18.99], [4.116, 2.284, 17.055], [2.96, 10.472, 20.985], [5.362, 8.72, 22.999], [9.291, 5.092, 19.251], [9.466, 3.471, 22.574], [2.246, 5.18, 19.278], [1.547, 5.225, 21.472], [1.879, 1.856, 19.157], [7.716, 2.561, 13.401], [9.57, 8.508, 19.354], [1.551, 1.723, 21.47], [0.43, 6.974, 21.181], [7.415, 2.713, 17.188], [6.801, 1.721, 21.479], [2.939, 2.201, 14.934], [9.575, 1.38, 15.517], [6.079, 3.912, 13.144], [2.55, 7.052, 18.498], [5.686, 3.472, 21.186], [6.702, 5.377, 19.384], [1.55, 8.724, 21.469], [0.435, 10.473, 21.18], [0.112, 5.222, 22.996], [5.359, 5.222, 22.999], [9.955, 3.835, 17.143], [4.174, 3.948, 15.72], [9.464, 6.972, 22.573], [8.212, 10.465, 20.993], [2.107, 8.858, 19.217], [2.079, 0.119, 16.633], [4.852, 4.58, 17.759], [8.695, 10.261, 18.978], [2.958, 3.474, 20.989], [9.468, 10.469, 22.572], [8.172, 5.224, 22.947], [8.175, 1.724, 22.948], [6.2, 8.699, 17.226], [2.918, 5.227, 22.942], [4.417, 5.914, 15.357], [7.114, 1.739, 19.449], [6.799, 8.722, 21.476], [2.954, 6.981, 20.987], [0.433, 3.474, 21.181], [2.922, 1.724, 22.942], [4.211, 6.973, 22.571], [5.362, 1.721, 22.999], [8.558, 6.866, 18.994], [7.304, 10.425, 17.433], [8.172, 8.721, 22.949], [3.206, 3.374, 18.825], [0.434, 6.557, 17.767], [10.124, 9.152, 14.713], [8.418, 8.975, 13.9], [7.722, 0.234, 13.674], [3.665, 10.326, 13.76], [0.641, 5.082, 16.72], [4.643, 7.134, 18.333], [2.456, 2.722, 13.195], [0.232, 10.498, 15.935], [9.509, 2.542, 11.795], [3.105, 2.277, 11.528], [1.351, 3.998, 13.162], [7.432, 8.554, 15.344], [2.317, 4.231, 16.818], [9.665, 0.019, 12.385]]}, "structure_after_r2SCAN": {"cell_angstrom": [10.5, 10.5, 28.0], "elements": "O Si Si Si O O O Si O O O Si Si O Si O Si Si Si O Si O O Si O O O Si Si O O O O O Si O O Si O O Si O O O O Si O O Si O O O O Si O Si O O O Si Si O O Si O O O O O O O O Hf O O Hf O O O O Hf O O Hf Hf O Hf O O O Hf O Hf O O O O O Hf O Hf O O O Hf O O Hf O O Hf Hf O O Hf O O O O Hf Hf O O O O Hf O Hf O O Hf O O O Hf O O O Hf O Hf O O Hf O O Ta O O W O W Ta O O O O O O", "tags": "111000111110010001101110010110011100010110000011001010110000011100100001212122111212211222111112212121112212111121222211221111222212112222221121111111111111111", "positions_angstrom": [[5.69, 2.762, 11.608], [4.482, 2.305, 10.694], [6.356, 7.464, 8.995], [1.159, 3.825, 5.789], [6.919, 7.622, 5.805], [6.469, 1.469, 6.026], [10.328, 4.202, 9.765], [9.144, 3.69, 10.75], [8.177, 7.573, 12.393], [9.776, 1.053, 9.581], [4.68, 8.443, 15.648], [8.874, 3.632, 6.115], [10.361, 4.846, 8.29], [6.081, 3.29, 15.125], [3.841, 4.795, 5.593], [1.033, 4.197, 7.376], [7.846, 0.888, 6.704], [8.213, 1.388, 9.647], [4.354, 9.733, 9.916], [4.77, 3.497, 5.194], [7.509, 6.243, 11.659], [1.269, 10.451, 10.548], [2.609, 7.131, 16.4], [8.081, 8.376, 6.689], [1.217, 0.791, 8.026], [8.568, 5.012, 11.497], [1.856, 8.238, 7.207], [3.725, 7.152, 15.214], [0.409, 0.036, 9.168], [8.982, 2.022, 6.408], [10.392, 9.069, 8.659], [6.425, 5.671, 12.704], [5.516, 8.653, 9.67], [6.956, 6.342, 17.247], [2.26, 1.358, 6.923], [3.602, 4.779, 7.192], [3.718, 9.927, 8.416], [0.775, -0.056, 12.088], [2.317, 4.683, 5.001], [8.038, 3.008, 9.74], [8.49, 1.243, 12.375], [7.567, 8.204, 8.248], [1.594, 2.268, 5.774], [10.159, 4.002, 5.163], [4.715, 6.122, 5.271], [6.066, 3.047, 6.077], [1.28, 1.192, 13.004], [7.619, 0.803, 11.045], [0.318, 7.854, 7.682], [0.245, 6.421, 8.456], [3.296, 7.547, 13.654], [8.157, 9.908, 6.148], [4.749, 0.784, 10.211], [4.162, 3.597, 8.135], [4.063, 3.754, 13.503], [5.778, 5.53, 18.138], [7.372, 3.883, 5.553], [3.384, 2.216, 7.736], [7.768, 0.681, 8.289], [3.17, 9.232, 7.04], [5.41, 7.195, 6.281], [4.188, 3.588, 9.72], [6.897, 6.528, 10.192], [3.09, 8.93, 12.79], [5.585, 6.609, 7.796], [2.811, 0.039, 6.147], [3.621, 9.086, 11.237], [9.612, 7.793, 6.562], [8.996, 4.578, 7.437], [4.389, 8.449, 6.349], [5.712, 3.369, 7.649], [10.006, 9.676, 17.304], [4.305, 9.987, 22.494], [-0.261, 4.674, 15.751], [5.777, 9.988, 21.109], [3.064, -0.277, 18.854], [3.012, 8.245, 22.866], [8.297, 6.486, 20.914], [1.465, 9.127, 12.733], [4.511, 1.31, 19.35], [3.939, 0.13, 15.555], [8.301, 2.987, 20.916], [7.081, 8.175, 19.152], [4.305, 2.988, 22.496], [6.889, 4.74, 21.4], [4.685, 9.831, 17.688], [7.545, 1.692, 15.253], [5.772, 6.489, 21.106], [0.206, 1.237, 22.917], [0.206, 8.239, 22.919], [5.918, 1.087, 17.851], [5.874, 0.69, 15.677], [8.811, 2.651, 18.807], [9.723, 1.016, 19.207], [4.1, 1.954, 17.018], [3.052, 9.988, 20.908], [5.453, 8.236, 22.922], [9.439, 4.629, 18.728], [9.557, 2.987, 22.497], [2.222, 4.681, 19.166], [1.639, 4.742, 21.395], [1.979, 1.333, 19.135], [7.71, 2.431, 13.352], [9.644, 8.079, 19.196], [1.642, 1.24, 21.393], [0.521, 6.491, 21.104], [7.55, 2.338, 17.164], [6.892, 1.238, 21.402], [3.03, 2.006, 14.856], [9.575, 1.142, 15.408], [6.055, 3.824, 13.184], [2.543, 6.64, 18.348], [5.777, 2.989, 21.109], [6.794, 4.985, 19.301], [1.641, 8.24, 21.392], [0.526, 9.989, 21.103], [0.204, 4.739, 22.919], [5.45, 4.739, 22.922], [10.416, 2.889, 17.52], [4.133, 3.735, 15.728], [9.555, 6.488, 22.496], [8.303, 9.982, 20.916], [2.16, 8.408, 19.149], [2.099, -0.19, 16.455], [4.843, 4.23, 17.726], [8.711, 9.814, 18.914], [3.05, 2.99, 20.912], [9.56, 9.986, 22.495], [8.263, 4.74, 22.87], [8.266, 1.24, 22.871], [6.191, 8.318, 17.122], [3.01, 4.744, 22.866], [4.436, 5.707, 15.301], [7.213, 1.244, 19.37], [6.89, 8.238, 21.399], [3.045, 6.497, 20.91], [0.524, 2.99, 21.104], [3.013, 1.241, 22.865], [4.302, 6.49, 22.494], [5.454, 1.238, 22.922], [8.617, 6.477, 18.897], [7.293, 10.006, 17.394], [8.263, 8.237, 22.872], [3.241, 2.879, 18.791], [0.54, 6.216, 17.764], [10.054, 8.931, 14.656], [8.353, 8.812, 13.851], [7.69, 0.071, 13.632], [3.726, 10.146, 13.652], [0.493, 4.457, 17.139], [4.68, 6.756, 18.257], [2.452, 2.643, 13.201], [0.241, 10.271, 15.852], [9.524, 2.492, 11.78], [3.07, 2.286, 11.506], [1.388, 3.963, 13.332], [7.377, 8.3, 15.27], [2.198, 4.003, 16.617], [9.67, -0.028, 12.35]]}, "run_times": ["melt and quench of 2 cells with the learned potential PET-MAD, 64 runs (159 atoms): 2,509 to 5,052 s each on 4 vCPUs (AMD EPYC, Intel Xeon).", "r²SCAN relaxation, 128 runs (159 atoms): 104 to 680 s each on 16 vCPUs (AMD EPYC, Intel Xeon).", "HSE06 single point, 4 runs (159 atoms): 399 to 726 s each on 16 vCPUs (AMD EPYC)."]}